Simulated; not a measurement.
{"fragment": "CH4", "formula": "CH4", "covered_by": "CH3*, 6 in the cell, or 5.2 a nm²", "face": "NiSi₂(111)", "about": "Part of a network of reactions for the thermal atomic layer deposition of NiSi2 on itself. The slab was cut from the crystal at rev-vdW-DF2's lattice (a = 5.437 Å), and is 10.9 Å thick, with its lowest 50% of atoms held and Si outermost. In rev-vdW-DF2 it had the lowest surface energy of 18 endings of 9 low-index faces that aren't polar, each in its smallest cell, at chemical potentials midway between those of the film's equilibria with its two neighbouring solids. In rev-vdW-DF2's tests of this slab with Cl, CO and an adatom, a finer k-mesh than the energies' moved an energy of adsorption by up to 0.02 eV (2.5%), a wider cell (where the site was the same) by 0.009 eV (1.1%), and more held layers by 0.01 eV (1.2%), where the percentages are of those energies' mean size.", "method": "Plane-wave PAW DFT in our DFT code. rev-vdW-DF2 made the structures and vibrations, from starts that learned potentials proposed, and r²SCAN+rVV10, optB88-vdW and RPBE are single points on those structures. optB88-vdW is close kin to rev-vdW-DF2, so their agreement shows little. RPBE has no dispersion, so it binds large fragments too weakly, to the slab and to each other. A star marks what is adsorbed. Energies are electronic, with no zero-point energy unless they say so. PET-MAD ran with D3 dispersion. The slab is Ni36Si72, with its lowest 54 atoms held, in a cell of 1.15 nm² by 30 Å, with a dipole correction. Its k-mesh is 2×2 shifted for structures and 3×3 shifted for energies, which are extrapolated from a Gaussian smearing of 0.2 eV. Each energy had a search for lower electronic states. rev-vdW-DF2's also tested for a magnet, and the other methods have spin only where it found one. In a bond or a structure the slab's atoms are marked (s) and the layer's (l), and z is from the slab's highest atom under the layer alone. Atoms count as bonded within 1.22 times the sum of their covalent radii plus 0.1 Å, and hollows of different stacking aren't told apart. Wavenumbers are with the slab held still, so by the reduced mass the stretch of a bond to one of its atoms is too low, by up to about half where that atom is much the lighter. The layer is held still too, so the stretch of a heavy atom's bond to one of its light atoms can be several times too low. The layer's copies are spectators, and whatever the equation names is added to them. Every structure has that same count, which stay whole on the slab but are arranged anew, and its energy is taken against the layer alone, as its own search arranged it, which needn't be the lowest way. What is added can squeeze the spectators into the rest of a small cell, which can cost more than on a wide face at this coverage. Only a metal atom that is added, bare or in a complex, may bond to spectators, and not if one of its ligands is their like. Any other bond to one counts as another species, and so as another step. Whether such a layer would form, or last at a process's temperature, isn't tested here.", "the_layer_alone_in_rev-vdW-DF2": {"copies_by_their_bonds": {"C to 1 Si": 6}}, "known_errors": ["Against 9 binding energies of H, O and small molecules on Ru, Rh and Ir, derived from measurements, the mean absolute error was 0.33 eV (29% of the mean size) in rev-vdW-DF2, 0.49 (43%) in r²SCAN+rVV10, 0.33 (29%) in optB88-vdW and 0.29 (25%) in RPBE. In rev-vdW-DF2, all of them were too strong. RPBE's error is mostly that of NH₃ and two alkanes, which it binds too weakly or not at all. In rev-vdW-DF2, 7 differences between them of over 0.2 eV (0.61 on average) were 25% off, and 100% had the right sign. So rev-vdW-DF2 missed our pass mark (0.2 eV and 25%, with differences under 50% off and 85% right in sign). Trends between faces are barely tested. No measured case had a halogen, a precursor or a large ligand, or was on Mo or a compound.", "That check is of clean faces. Among spectators only two values were checked, water's binding among O on Ru and CO's barrier to burning among O on Rh (with 0.44 of a layer, against the measured 0.5), and the mean absolute error was 0.18 eV (20% of the mean size) in rev-vdW-DF2, 0.33 (37%) in r²SCAN+rVV10, 0.18 (21%) in optB88-vdW and 0.27 (30%) in RPBE. These are too few for a pass.", "A lower arrangement may exist. A fragment that is no step's reactant has seldom had such a start.", "Of 161 random states and tops on covered faces, a search twice as long from another seed found one lower by over 0.1 eV for 29 (18%), by 1.12 eV at most, and only a higher one for 25. It found one for 1 of the 2 that had none.", "In 14 random cases with no spin in the narrower cells, VASP's r²SCAN+rVV10 gave the saddles' heights over their two ends within 0.008 eV of this program's on average (1.0% of their mean size), and 0.04 eV at worst."], "search": "The learned potential PET-MAD relaxed 65 starts, and then 32 changes to the lowest. Another learned potential relaxed the lowest again. DFT relaxed 5 of the proposed structures.", "reaction": "CH4(g) → CH4*", "its_energy_eV": {"covered": {"rev-vdW-DF2": -0.16, "r²SCAN+rVV10": -0.15, "optB88-vdW": -0.21, "RPBE": 0.04, "range": "0.25 eV, 179% of their mean size (0.06 eV without RPBE)", "signs": "differ, but only by RPBE's"}, "clean": {"rev-vdW-DF2": -0.12, "r²SCAN+rVV10": -0.12, "optB88-vdW": -0.16, "RPBE": 0.05}}, "rise_from_the_clean_face_eV": {"rev-vdW-DF2": -0.04, "r²SCAN+rVV10": -0.03, "optB88-vdW": -0.06, "RPBE": -0.01, "range": "0.05 eV, of values near zero (0.03 eV without RPBE)", "signs": "too near zero to tell"}, "in_rev-vdW-DF2": {"bonded": "it lies clear of the slab", "bonded_on_the_clean_face": "no bond to the slab", "bonds_to_the_slab_Å": "none, and the nearest contact is 2.94 Å", "own_bonds_Å": {"C1–H2": 1.1, "C1–H3": 1.1, "C1–H4": 1.1, "C1–H5": 1.1}, "bader_charge_e": -0.02, "bader_charges_e": {"C1": -0.01, "H2": 0.0, "H3": 0.0, "H4": 0.0, "H5": -0.01}, "work_function_eV": {"the_layer_alone": 4.17, "with_it": 4.15}, "wavenumbers_cm-1": "9i 54 59 71 77 87 1285 1289 1290 1504 1505 2929 3025 3052 3053", "to_the_nearest_spectators_Å": ["H5–H(l) 2.91", "H5–H(l) 2.92", "H5–H(l) 2.93"], "structure_Å": "C1 0.00 0.00 4.01; H2 -0.90 0.50 4.38; H3 0.02 -1.04 4.36; H4 0.89 0.53 4.37; H5 -0.01 0.01 2.91; H(l) -1.15 2.61 2.28; H(l) -2.84 -0.32 2.28; H(l) 1.18 2.61 2.28"}, "run_times": ["a search for a fragment's layers with the learned potential PET-MAD (180 atoms): 7,710 s on 16 vCPUs (AMD EPYC).", "anneals by molecular dynamics, and relaxations with a learned potential, and not DFT (132 atoms): 97 s on one shared H100.", "relaxations with a learned potential, and not DFT, 2 runs (132 to 137 atoms): 1 s each on one shared H100.", "rev-vdW-DF2 relaxation of a slab in our DFT code, 8 runs (132 to 137 atoms): 87 to 732 s each on 16 vCPUs (AMD EPYC, Intel Xeon).", "rev-vdW-DF2 single point on a slab in our DFT code, with a search for lower electronic states, 4 runs (132 to 137 atoms): 112 to 575 s each on 16 vCPUs (AMD EPYC, Intel Xeon).", "a search for a fragment's poses with the learned potential PET-MAD (113 atoms): 206 s on 16 vCPUs (AMD EPYC).", "a search for a fragment's poses among spectators with the learned potential PET-MAD (137 atoms): 503 s on 16 vCPUs (Intel Xeon).", "r²SCAN+rVV10 single point on a slab in our DFT code, with a search for lower electronic states, 2 runs (132 to 137 atoms): 255 to 295 s each on 16 vCPUs (AMD EPYC, Intel Xeon).", "optB88-vdW single point on a slab in our DFT code, with a search for lower electronic states, 2 runs (132 to 137 atoms): 144 to 158 s each on 16 vCPUs (Intel Xeon).", "RPBE single point on a slab in our DFT code, with a search for lower electronic states, 2 runs (132 to 137 atoms): 88 to 96 s each on 16 vCPUs (Intel Xeon).", "rev-vdW-DF2 force constants of an adsorbate by finite differences in our DFT code (137 atoms): 532 s on 16 vCPUs (AMD EPYC)."]}